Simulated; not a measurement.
{"formula": "BaCu2SnS4", "space_group": "P3_121", "property": "core-level binding energy in X-ray photoemission", "of": {"line": "S 2p3/2"}, "method": {"name": "HSE06 without the valence electrons' spin–orbit coupling, with a core electron taken out of one atom in a supercell of 72 atoms, and the valence electrons relaxed (ΔSCF)", "program": "dft", "known_error": "In our tests without moments, this calculation in HSE06 missed 25 measured lines of B to Ti by 0.45 eV on average, mostly on the low side."}, "notes": ["The hole leaves the supercell charged. The DFT code adds 0.20 eV for its periodic images, with the electrons' permittivity of 7.6 to 8.0 that it gives in r²SCAN.", "Counted from the valence band's top, an energy tells as much of that top as of the atom's charge, and a spectrum that is counted from the Fermi level would lie higher.", "The sites of S are numbered as the structure lists them, and a value without a site is the mean over its atoms.", "The energies are the calculation's own, with no measured line to set their scale. In the supercell, the DFT code's search for a lower state of the electrons was off. Satellites, vibrations and surfaces are left out.", "The remaining notes are on the crystal's structure and ground state.", "r²SCAN puts Cu's and Ag's filled d levels too high, so such a compound's gap is typically 0.6 to 1.1 eV too narrow, and can close."], "values": {"binding_energy_from_the_valence_band_top_eV": 160.94, "binding_energy_from_the_valence_band_top_by_site_eV": {"S1": 160.91, "S2": 160.96}, "counted_from": "the valence band's top"}, "structure": {"cell": {"a": 6.389, "c": 15.718}, "sites": [["Ba", "3a", 0.4261, 0, "1/3"], ["Cu", "6c", 0.0635, 0.4321, 0.4214], ["Sn", "3b", 0.2945, 0, "5/6"], ["S", "6c", 0.0601, 0.5582, 0.0469], ["S", "6c", 0.1124, 0.7653, 0.502]], "relaxed_in": "r²SCAN", "starting_structure": "a calculated one from the Materials Project"}, "ground_state": {"method": "r²SCAN", "program": "dft", "energy_above_hull_meV_per_atom": 0, "magnetic_order": "none"}, "notes_on_the_results": {"notes": ["The same calculation in plain r²SCAN gives a mean of 163.54 eV. Part of that difference is the core's own, and alike in all of the element's crystals."]}, "run_times": {"this_property": ["HSE06 single point (24 atoms, 24 k-points): 68 s on 16 vCPUs (AMD EPYC).", "r²SCAN DFPT permittivity and Born charges with their ground state (24 atoms, 72 k-points, further k-points of its own for the field's response): 3.0 min on 16 vCPUs (AMD EPYC).", "pydefect, image-charge correction: 2 s on 4 vCPUs (AMD EPYC).", "HSE06 ΔSCF core-level binding energy from a ground state and a spin-polarised core-hole run, 2 runs (72 atoms, 2×2×2 k-mesh): 99 min to 2.3 h each on 32 vCPUs (Intel Xeon).", "r²SCAN single point (24 atoms, 24 k-points): 18 s on 4 vCPUs (AMD EPYC).", "r²SCAN ΔSCF core-level binding energy from a ground state and a spin-polarised core-hole run, 2 runs (72 atoms, 2×2×2 k-mesh): 4.3 to 4.7 min each on 16 vCPUs (AMD EPYC).", "Together these used 129 vCPU-hours."]}}